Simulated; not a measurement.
{"series": "Ions by the loss of H from GeHₙF, in the gas", "what_changes": "the number of H ligands, n", "about": "These values are gathered from the members' own records, and the series may have further members that aren't given here. A pair of members is compared in the methods that have both. The methods disagree on it if two put it in opposite orders, each by more than any stated margin, and it's otherwise too close to tell if one is within that margin. Signs are counted likewise. A percentage is null where the mean size is within the margin. Agreement between methods doesn't show that they're right.", "quantities": [{"quantity": "the threshold at 0 K of dissociative attachment, with the electron on what is lost, in eV", "methods_and_checks": ["A threshold is the least energy that an electron has to bring for the parts at rest, with no barrier or resonance calculated, and a negative one means that the step gives out energy. Single points in PySCF, in a triple-zeta basis with diffuse functions (quadruple zeta for CCSD(T)), on ωB97X-D3(BJ) structures, with a shared spin–orbit shift and, unless the value is vertical, zero-point energy. A member may never have been made. Each ion has the lowest form that any start reached. Other isomers weren't searched for, and may lie lower. Thresholds of attachment aren't checked against measurements."], "members": [{"member": "e⁻ + GeHF → GeF + H⁻", "ωB97M-V": 2.04, "PBE0-D3(BJ)": 2.13, "r²SCAN-D4": 2.08, "B2GP-PLYP-D3(BJ)": 2.23, "CCSD(T)": 2.12}, {"member": "e⁻ + GeH2F → GeHF + H⁻", "ωB97M-V": 1.0, "PBE0-D3(BJ)": 1.28, "r²SCAN-D4": 1.31, "B2GP-PLYP-D3(BJ)": 1.3, "CCSD(T)": 1.12}, {"member": "e⁻ + GeH3F → GeH2F + H⁻", "ωB97M-V": 2.77, "PBE0-D3(BJ)": 2.85, "r²SCAN-D4": 2.77, "B2GP-PLYP-D3(BJ)": 3.01, "CCSD(T)": 2.91}], "agreement": {"margin": 0.05, "all methods": {"on_each_member's_sign": {"agree": 3, "disagree": 0}, "on_each_pair's_order": {"agree": 3, "disagree": 0}}, "PBE0-D3(BJ) against ωB97M-V": {"on_each_member's_sign": {"agree": 3, "disagree": 0}, "on_each_pair's_order": {"agree": 3, "disagree": 0}, "mean_difference": 0.15, "mean_absolute_difference_as_percent_of_the_mean_size": 7.7, "mean_absolute_difference_in_changes_between_members_as_percent_of_their_mean_size": 11.3}, "r²SCAN-D4 against ωB97M-V": {"on_each_member's_sign": {"agree": 3, "disagree": 0}, "on_each_pair's_order": {"agree": 3, "disagree": 0}, "mean_difference": 0.117, "mean_absolute_difference_as_percent_of_the_mean_size": 6.0, "mean_absolute_difference_in_changes_between_members_as_percent_of_their_mean_size": 17.5}, "B2GP-PLYP-D3(BJ) against ωB97M-V": {"on_each_member's_sign": {"agree": 3, "disagree": 0}, "on_each_pair's_order": {"agree": 3, "disagree": 0}, "mean_difference": 0.243, "mean_absolute_difference_as_percent_of_the_mean_size": 12.6, "mean_absolute_difference_in_changes_between_members_as_percent_of_their_mean_size": 6.2}, "CCSD(T) against ωB97M-V": {"on_each_member's_sign": {"agree": 3, "disagree": 0}, "on_each_pair's_order": {"agree": 3, "disagree": 0}, "mean_difference": 0.113, "mean_absolute_difference_as_percent_of_the_mean_size": 5.9, "mean_absolute_difference_in_changes_between_members_as_percent_of_their_mean_size": 3.4}}}, {"quantity": "the threshold at 0 K of dissociative ionisation, in eV", "methods_and_checks": ["A threshold is the least energy that an electron has to bring for the parts at rest, with no barrier or resonance calculated, and a negative one means that the step gives out energy. Single points in PySCF, in a triple-zeta basis with diffuse functions (quadruple zeta for CCSD(T)), on ωB97X-D3(BJ) structures, with a shared spin–orbit shift and, unless the value is vertical, zero-point energy. A member may never have been made. Each ion has the lowest form that any start reached. Other isomers weren't searched for, and may lie lower. The check that follows covers only the members that are marked as within it. On 16 measured thresholds of dissociative ionisation (of halomethanes, three hydrides and three carbonyls), ωB97M-V is off by a mean of 0.25 eV (2.1%), which passes the limit of 3% that was set beforehand, as do its trends."], "members": [{"member": "e⁻ + GeHF → GeF⁺ + H + 2 e⁻", "ωB97M-V": 10.23, "PBE0-D3(BJ)": 10.28, "r²SCAN-D4": 10.39, "B2GP-PLYP-D3(BJ)": 10.21, "CCSD(T)": 10.34}, {"member": "e⁻ + GeH2F → GeHF⁺ + H + 2 e⁻", "ωB97M-V": 11.5, "PBE0-D3(BJ)": 11.52, "r²SCAN-D4": 11.6, "B2GP-PLYP-D3(BJ)": 11.49, "CCSD(T)": 11.65}, {"member": "e⁻ + GeH3F → GeH2F⁺ + H + 2 e⁻", "ωB97M-V": 11.75, "PBE0-D3(BJ)": 11.73, "r²SCAN-D4": 11.84, "B2GP-PLYP-D3(BJ)": 11.73, "CCSD(T)": 11.86}], "agreement": {"margin": 0.05, "all methods": {"on_each_member's_sign": {"agree": 3, "disagree": 0}, "on_each_pair's_order": {"agree": 3, "disagree": 0}}, "PBE0-D3(BJ) against ωB97M-V": {"on_each_member's_sign": {"agree": 3, "disagree": 0}, "on_each_pair's_order": {"agree": 3, "disagree": 0}, "mean_difference": 0.0167, "mean_absolute_difference_as_percent_of_the_mean_size": 0.3, "mean_absolute_difference_in_changes_between_members_as_percent_of_their_mean_size": 4.6}, "r²SCAN-D4 against ωB97M-V": {"on_each_member's_sign": {"agree": 3, "disagree": 0}, "on_each_pair's_order": {"agree": 3, "disagree": 0}, "mean_difference": 0.117, "mean_absolute_difference_as_percent_of_the_mean_size": 1.0, "mean_absolute_difference_in_changes_between_members_as_percent_of_their_mean_size": 4.6}, "B2GP-PLYP-D3(BJ) against ωB97M-V": {"on_each_member's_sign": {"agree": 3, "disagree": 0}, "on_each_pair's_order": {"agree": 3, "disagree": 0}, "mean_difference": -0.0167, "mean_absolute_difference_as_percent_of_the_mean_size": 0.1, "mean_absolute_difference_in_changes_between_members_as_percent_of_their_mean_size": 0.7}, "CCSD(T) against ωB97M-V": {"on_each_member's_sign": {"agree": 3, "disagree": 0}, "on_each_pair's_order": {"agree": 3, "disagree": 0}, "mean_difference": 0.123, "mean_absolute_difference_as_percent_of_the_mean_size": 1.1, "mean_absolute_difference_in_changes_between_members_as_percent_of_their_mean_size": 2.6}}}, {"quantity": "the threshold at 0 K of dissociative attachment, with the electron on what remains, in eV", "methods_and_checks": ["A threshold is the least energy that an electron has to bring for the parts at rest, with no barrier or resonance calculated, and a negative one means that the step gives out energy. Single points in PySCF, in a triple-zeta basis with diffuse functions (quadruple zeta for CCSD(T)), on ωB97X-D3(BJ) structures, with a shared spin–orbit shift and, unless the value is vertical, zero-point energy. A member may never have been made. Each ion has the lowest form that any start reached. Other isomers weren't searched for, and may lie lower. Thresholds of attachment aren't checked against measurements."], "members": [{"member": "e⁻ + GeHF → GeF⁻ + H", "ωB97M-V": 1.9, "PBE0-D3(BJ)": 1.67, "r²SCAN-D4": 1.63, "B2GP-PLYP-D3(BJ)": 1.82, "CCSD(T)": 1.87}, {"member": "e⁻ + GeH2F → GeHF⁻ + H", "ωB97M-V": 0.88, "PBE0-D3(BJ)": 0.84, "r²SCAN-D4": 0.88, "B2GP-PLYP-D3(BJ)": 0.91, "CCSD(T)": 0.93}, {"member": "e⁻ + GeH3F → GeH2F⁻ + H", "ωB97M-V": 1.48, "PBE0-D3(BJ)": 1.47, "r²SCAN-D4": 1.49, "B2GP-PLYP-D3(BJ)": 1.56, "CCSD(T)": 1.6}], "agreement": {"margin": 0.05, "all methods": {"on_each_member's_sign": {"agree": 3, "disagree": 0}, "on_each_pair's_order": {"agree": 3, "disagree": 0}}, "PBE0-D3(BJ) against ωB97M-V": {"on_each_member's_sign": {"agree": 3, "disagree": 0}, "on_each_pair's_order": {"agree": 3, "disagree": 0}, "mean_difference": -0.0933, "mean_absolute_difference_as_percent_of_the_mean_size": 6.6, "mean_absolute_difference_in_changes_between_members_as_percent_of_their_mean_size": 21.6}, "r²SCAN-D4 against ωB97M-V": {"on_each_member's_sign": {"agree": 3, "disagree": 0}, "on_each_pair's_order": {"agree": 3, "disagree": 0}, "mean_difference": -0.0867, "mean_absolute_difference_as_percent_of_the_mean_size": 6.6, "mean_absolute_difference_in_changes_between_members_as_percent_of_their_mean_size": 27.5}, "B2GP-PLYP-D3(BJ) against ωB97M-V": {"on_each_member's_sign": {"agree": 3, "disagree": 0}, "on_each_pair's_order": {"agree": 3, "disagree": 0}, "mean_difference": 0.01, "mean_absolute_difference_as_percent_of_the_mean_size": 4.5, "mean_absolute_difference_in_changes_between_members_as_percent_of_their_mean_size": 15.7}, "CCSD(T) against ωB97M-V": {"on_each_member's_sign": {"agree": 3, "disagree": 0}, "on_each_pair's_order": {"agree": 3, "disagree": 0}, "mean_difference": 0.0467, "mean_absolute_difference_as_percent_of_the_mean_size": 4.7, "mean_absolute_difference_in_changes_between_members_as_percent_of_their_mean_size": 14.7}}}]}